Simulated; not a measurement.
{"formula": "SrCuVO4(OH)", "space_group": "P2_12_12_1", "property": "a calculation that gave no result", "of": {"calculation": "Bader's analysis"}, "method": {"name": "Bader's analysis, for the crystal as relaxed in r²SCAN+U (U = 3 eV on Cu and 1 eV on V)", "program": "dft"}, "notes": ["The remaining notes are on the crystal's structure and ground state.", "In our tests on ten oxides and oxychlorides of divalent Cu, the gap in r²SCAN with a U missed measured ones by 0.4 eV on average, and was from 1.0 too narrow to 0.4 too wide.", "r²SCAN+U can choose the wrong magnetic order, or give one to a crystal that really has none."], "structure": {"cell": {"a": 5.886, "b": 7.553, "c": 9.631}, "sites": [["Sr", "4a", 0.0231, 0.1347, 0.1735], ["Cu", "4a", 0.2499, 0.2536, 0.4996], ["V", "4a", 0.0109, 0.6105, 0.6696], ["O", "4a", 0.0026, 0.1085, 0.4391], ["O", "4a", 0.0041, 0.9283, 0.9468], ["O", "4a", 0.0573, 0.7879, 0.5654], ["O", "4a", 0.2351, 0.1343, 0.7398], ["O", "4a", 0.239, 0.6052, 0.7776], ["H", "4a", 0.0111, 0.9959, 0.4897]], "relaxed_in": "r²SCAN+U (U = 3 eV on Cu and 1 eV on V)", "starting_structure": "a calculated one from the Materials Project"}, "ground_state": {"method": "r²SCAN+U", "program": "dft", "energy_above_hull_meV_per_atom": 0, "magnetic_order": "antiferromagnetic"}, "notes_on_the_results": {"notes": ["The DFT code has no result, since this run didn't finish."]}, "run_times": {"this_calculation": ["r²SCAN+U single point with Bader charges, stopped by an error, 2 runs (72 atoms, 48 k-points, spin-polarised): 10 to 16 min each on 16 vCPUs (AMD EPYC).", "r²SCAN+U single point with Bader charges, stopped by an error (72 atoms, 48 k-points, spin-polarised): 19 min on 32 vCPUs (AMD EPYC).", "Together these used 17 vCPU-hours."]}}